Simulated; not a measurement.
{"property": "XPS core-level shifts at a defect", "host": "zinc-blende ZnSe", "formula": "ZnSe", "space_group": "F-43m", "defect": "Cu on a site of Zn", "symbol": "Cu_Zn(-1)", "charge": -1, "series": ["Core-level shifts of the host's atoms around a guest on a site of Zn in zinc-blende ZnSe"], "method": "Every value is calculated by DFT, and not measured, in the plane-wave PAW program VASP 6.6.1. The cell has 216 sites, on a lattice from r²SCAN in our DFT code, with one mean-value k-point, a cutoff of 320 eV, a finer grid for the density than usual and the PAW files Cu, Se_GW and Zn. The start is the lowest state of this charge in an earlier search of many sites, shapes and spins, in r²SCAN and HSE06. Its relaxation is in the meta-GGA r²SCAN, as a closed shell. That state's bonds, charges and core levels are used to choose at most three atoms, within 5.5 Å of the defect. On that structure, r²SCAN, the screened hybrid HSE06 and the GGA PBEsol give each one's binding energy as the difference of two total energies (ΔSCF), without and with a whole core hole. Its electron leaves the cell, the valence electrons relax, and the atoms and the other core electrons are held. The hole has no spin, and there is no spin–orbit coupling. Such an energy holds a constant of the PAW file, so only its shift is given, from a reference in the same supercell. Our own code aligns each cell with the perfect one by its far atoms' core levels, and takes out the potential of a charged defect's images, as Kumagai and Oba's point charges (Phys. Rev. B 89, 195205) in the crystal's calculated static permittivity. Bader charges are from critic2, with the smooth valence density summed in the whole density's basins, so they can differ from all-electron ones. The warm-ups start from neutral atoms' density, which in a charged cell draws a harmless warning from VASP's mixer (BRMIX).", "definitions": "A positive shift is to a higher binding energy. It's that between two peaks of one sample, with one Fermi level, in the limit of few defects. A defect that moves the Fermi level also moves all the peaks together, which isn't counted. A charged defect's own potential is counted, with no screening by free carriers or by a nearby defect of the other sign. The initial-state part is from the Kohn–Sham core level in the ground state, and the screening part is the rest, which is negative where the electrons screen the hole better than at the reference. The final state is the one that an SCF with a closed shell reached, and there are no satellites, widths or intensities. Few atoms lie beside a dilute defect, so a shift doesn't show that its peak could be seen. A small v is a vacancy.", "lab_check": "This method missed its lab check, whose mark was a mean miss of 25%. On 36 shifts of a host's atom with one or two known bonds changed, r²SCAN's mean miss was 0.63 eV, or 56% of the measured shifts' mean size (59% in HSE06 and 52% in PBEsol). Of the 34 that were measured at 0.3 eV or more, it gave 33 the right sign and 1 almost no shift, but it gave the smaller shift of Si–H in silicon the wrong sign. All are lines of O, C, Si, Ge or As, so no metal's line was checked, and none was measured at a lone defect in a bulk crystal. They are of the same bond at a surface, at an interface or in a film, where its strain, screening and charge differ. Our shift was too large in 13 of the 14 where our defect was charged (mostly O–H), and too small in 15 of the 22 where it was neutral. On 6 shifts between two forms of a guest, mostly in heavily doped or implanted samples, r²SCAN's mean miss was 2.55 eV (89%), with every sign right. Most of that miss is from two shifts in SiO₂ between forms of opposite charge, which it made about 2.5 times too large.", "known_error": "In our tests in r²SCAN, a cell about twice as large moved 35 shifts at 16 charged defects by a mean 0.02 eV (1.5% of their mean size) and at most 0.08, and 12 shifts at 6 neutral ones by a mean 0.04 eV (6%) and at most 0.15, at a deep defect in silicon. A cutoff of 600 eV with harder PAW files for the light elements moved 20 shifts by a mean 0.01 eV (0.7%). Like atoms' core levels in the perfect cells differ by up to 0.04 eV, and mostly by under 0.01, so a shift of under 0.1 eV means little. Searching 47 defects again, with three times the random moves, found a state that was over 0.1 eV lower at 5 of their 154 stable charges (3%), all in oxides.", "notes": ["Cu's own line isn't given, as this defect is the reference for Cu's other forms in this crystal."], "lines": [{"line": "Se 3d", "atom": "Se3", "which": "the Se whose bonds the defect changes most, or one of several such, which is on or near a site of its own, 2.4 Å from the nearest part of the defect", "neighbours_in_r²SCAN": "1 Cu at 2.41 Å and 3 Zn at 2.42 Å", "Bader_charge_in_r²SCAN_e": -0.77, "against": "the line of Se in the perfect crystal", "shift_eV": {"r²SCAN": -0.62, "HSE06": -0.65, "PBEsol": -0.56}, "agreement_between_methods": "The three methods agree on the sign. They span 0.09 eV, or 15% of their mean size.", "parts_in_r²SCAN_eV": {"initial_state": -0.61, "screening": -0.01}, "alignment_and_images_included_in_r²SCAN_eV": -0.24, "reference_sites_in_r²SCAN": [{"neighbours": "4 Zn at 2.45 Å", "Bader_charge_e": -0.8}]}, {"line": "Zn 2p", "atom": "Zn12", "which": "of the Zn at and around the defect, the one with the largest initial-state shift, which is on or near a site of its own, 4.0 Å from the nearest part of the defect", "neighbours_in_r²SCAN": "4 Se at 2.42 to 2.47 Å", "Bader_charge_in_r²SCAN_e": 0.79, "against": "the line of Zn in the perfect crystal", "shift_eV": {"r²SCAN": -0.41, "HSE06": -0.41, "PBEsol": -0.38}, "agreement_between_methods": "The three methods agree on the sign. They span 0.03 eV, or 7% of their mean size.", "parts_in_r²SCAN_eV": {"initial_state": -0.39, "screening": -0.02}, "alignment_and_images_included_in_r²SCAN_eV": -0.23, "reference_sites_in_r²SCAN": [{"neighbours": "4 Se at 2.45 Å", "Bader_charge_e": 0.8}]}], "structure_in_r²SCAN": {"shape": "One Cu lies on a 4-fold site of Zn, with 4 Se at 2.41 Å.", "largest_force_eV_per_Å": 0.02, "triplet_above_the_closed_shell_at_this_structure_and_k_point_eV": 2.08, "nearest_and_most_shifted_atoms": {"columns": "atom, x, y and z (Å from the defect's middle), Bader charge (e), and initial-state shift (eV; Se 3d and Zn 2p) from its own site in the perfect crystal, or for one of the defect's own atoms from its reference", "rows": ["Cu1 0.000 0.000 0.000 +0.38 –", "Se2 -1.391 -1.392 1.391 -0.77 -0.61", "Se3 1.394 1.391 1.392 -0.77 -0.61", "Se4 -1.392 1.392 -1.392 -0.77 -0.61", "Se5 1.392 -1.393 -1.393 -0.77 -0.61", "Zn6 0.034 2.803 2.803 +0.79 -0.39", "Zn7 -2.803 0.031 -2.804 +0.79 -0.39", "Zn8 -2.805 -0.034 2.802 +0.79 -0.39", "Zn9 2.805 2.803 0.032 +0.79 -0.39", "Zn10 -2.802 -2.806 0.032 +0.79 -0.39", "Zn11 -0.032 -2.805 2.803 +0.79 -0.39", "Zn12 -0.033 2.803 -2.805 +0.79 -0.39", "Zn13 2.805 -0.035 -2.804 +0.79 -0.39", "Zn14 2.804 -2.806 -0.034 +0.79 -0.39", "Zn15 2.807 0.031 2.803 +0.79 -0.39", "Zn16 -2.805 2.805 -0.034 +0.79 -0.39"]}, "primitive_cell_Å": ["2.8333 -2.8333 0.0000", "-2.8333 0.0000 -2.8333", "2.8333 2.8333 0.0000"], "supercell_matrix": [[-3, 0, 3], [-3, 0, -3], [-3, -6, -3]], "nearest_image_Å": 17}, "run_times": ["r²SCAN relaxation in VASP, with core levels and a triplet's single point (216 atoms): 2,652 s on 16 vCPUs (AMD EPYC).", "r²SCAN relaxation of the perfect cell in VASP, with core levels (216 atoms): 1,270 s on 16 vCPUs (AMD EPYC).", "r²SCAN single point in VASP, and its Bader charges in critic2, 2 runs (216 atoms): 962 to 1,403 s each on 16 vCPUs (AMD EPYC, Intel Xeon).", "r²SCAN single points without a core hole and with each, in VASP, from a semilocal warm-up, 3 runs (216 atoms): 1,303 to 3,011 s each on 16 vCPUs (Intel Xeon).", "HSE06 single point without a core hole, in VASP, from a semilocal warm-up, 2 runs (216 atoms): 5,541 to 6,090 s each on 16 vCPUs (Intel Xeon).", "HSE06 single point with a core hole, in VASP, from a semilocal warm-up, 4 runs (216 atoms): 6,546 to 7,956 s each on 16 vCPUs (AMD EPYC, Intel Xeon).", "PBEsol single points without a core hole and with each, in VASP, from a semilocal warm-up, 3 runs (216 atoms): 960 to 1,343 s each on 16 vCPUs (AMD EPYC, Intel Xeon).", "PBEsol single point without a core hole, in VASP, from a semilocal warm-up (216 atoms): 450 s on 16 vCPUs (AMD EPYC)."]}